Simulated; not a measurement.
{"formula": "MgCdZn2O4", "space_group": "I-42m", "property": "dielectric response", "method": {"name": "r²SCAN perturbation theory, at 0 K", "program": "dft", "known_error": "In our tests against measurements, in r²SCAN, electronic permittivities of main-group and closed-shell compounds were typically 4% too high (65 crystals), and static ones under 20 were 4% off (85, mostly measured at room temperature)."}, "notes": ["In our tests on crystals that have gaps under 1.5 eV and no Pb or Bi, the electronic permittivity was up to 40% off.", "The indices and the reflectance, at normal incidence, hold well below the gap and above the vibrations, and the polarisability is by Clausius and Mossotti's relation. A single permittivity is a mean over directions, and the single index and the reflectance follow from the mean electronic permittivity. The principal indices are listed lowest first, and the birefringence is their spread.", "Tensors have x along a and y in the plane of a and b, and a Born tensor is that of the atom at its site's listed position, with a row for each direction of the field.", "The listed frequencies are harmonic, at Γ and transverse, with each degenerate set given once. Stability away from Γ wasn't calculated.", "The static permittivity is for a cell that keeps its shape, so it leaves out any part from a piezoelectric strain.", "The remaining notes are on the crystal's structure and ground state.", "The gap of an oxide of Zn, Cd, In or tetravalent Sn in r²SCAN is often half the real one."], "caution": "Some of these results are doubtful; see the notes after them.", "values": {"static_permittivity": 8.55, "electronic_permittivity": 4.2, "ionic_permittivity": 4.35, "refractive_index": 2.05, "principal_refractive_indices": [2.047, 2.049, 2.049], "birefringence": 0.002, "reflectance_below_the_gap": 0.118, "electronic_polarisability_Å3_per_formula_unit": 12.6, "static_permittivity_tensor": [[8.42, 0, 0], [0, 8.42, 0], [0, 0, 8.81]], "electronic_permittivity_tensor": [[4.2, 0, 0], [0, 4.2, 0], [0, 0, 4.19]], "born_charges_e": [{"site": "Mg", "mean": 1.86, "tensor": [[1.85, 0, 0], [0, 1.85, 0], [0, 0, 1.87]]}, {"site": "Cd", "mean": 2.2, "tensor": [[2.11, 0, 0], [0, 2.11, 0], [0, 0, 2.37]]}, {"site": "Zn", "mean": 2.1, "tensor": [[2.16, -0.21, 0], [0.21, 2.16, 0], [0, 0, 1.96]]}, {"site": "O", "mean": -2.06, "tensor": [[-2.07, 0.16, 0.07], [0.16, -2.07, 0.07], [0.08, 0.08, -2.04]]}], "infrared_active_frequencies_cm-1": [112, 137, 190, 284, 300, 406, 412, 434, 528, 553], "permittivity_that_each_adds": [0.02, 0.15, 0.08, 0.38, 0.47, 1.95, 0.8, 0.13, 0.26, 0.12], "other_optical_frequencies_cm-1": [143, 462, 487, 505, 525], "highest_polar_longitudinal_frequency_cm-1": 610}, "structure": {"cell": {"a": 4.715, "c": 9.195}, "sites": [["Mg", "2a", 0, 0, 0], ["Cd", "2b", 0, 0, 0.5], ["Zn", "4d", 0, 0.5, 0.25], ["O", "8i", 0.2293, 0.2293, 0.1334]], "relaxed_in": "r²SCAN", "starting_structure": "a calculated one from the Alexandria database"}, "ground_state": {"method": "r²SCAN", "program": "dft", "energy_above_hull_meV_per_atom": 72, "magnetic_order": "none"}, "notes_on_the_results": {"notes": ["The least direct gap is only 1.33 eV in r²SCAN, whose gaps are usually too narrow, so the electronic permittivity and the figures that grow with it may be too large. In our tests r²SCAN's ε∞ was 7% above measurement in GaAs, but 29% in Cu₂O, whose band edge has d states.", "Of the 4.35 that the ions add to the mean permittivity, 1.95 comes from the vibration at 406 cm⁻¹ (kinetic energy 80% O and 10% Mg), 0.80 from that at 412 cm⁻¹ (73% O and 22% Mg) and 0.47 from that at 300 cm⁻¹ (44% Zn, 28% Mg and 27% O). The lowest vibration that adds 0.1 or more is at 137 cm⁻¹ (60% Cd, 16% Zn, 12% Mg and 11% O), and adds 0.15. The polar vibrations' mean frequency, weighted by what each adds and taken over inverse squares, is 335 cm⁻¹.", "The lowest optical vibration's kinetic energy is 50% Cd and 40% Zn, and the highest one's 69% O and 31% Mg."]}, "run_times": {"this_property": ["r²SCAN DFPT Γ-point phonons, permittivity and Born charges with their ground state (8 atoms, 245 k-points, further k-points of its own for the field's response): 40 s on 16 vCPUs (AMD EPYC)."]}}